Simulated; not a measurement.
{"formula": "C6H18Cl4P2Re", "space_group": "P2_1/c", "property": "refractive index and optical absorption", "method": {"name": "r²SCAN+rVV10 by independent particles, moved to HSE06's gap, without excitons, local fields, phonons or spin–orbit coupling", "program": "dft", "known_error": "We have no test on magnets, and in our tests on 54 other crystals with direct gaps over 1.2 eV, it missed the refractive index measured below the gap by 3% on average."}, "notes": ["In a magnet one shift for all transitions is crude, and those within an ion's own shell, which colour many such crystals, are missing. If p, d or f levels of Re form a band edge, spin–orbit coupling mixes them, which can brighten a weak or forbidden transition, though not one that parity forbids.", "Spin–orbit coupling, which is left out, may change the gap and this spectrum.", "The onsets share the error of HSE06's gap. In our one test on a magnet of a 4d or 5d metal HSE06's gap was about 2 eV wider than the measured one, and in 44 magnetic insulators of 3d metals it missed by 0.7 eV on average.", "The remaining notes are on the crystal's structure and ground state.", "Without a U, the gap in r²SCAN+rVV10 of a compound with moments on an open d shell can be several times too narrow.", "With spin–orbit coupling a gap in r²SCAN+rVV10 is usually too narrow, so it needn't be nearer the real one than the gap without.", "The magnetic orders were compared without spin–orbit coupling, which is strong on Re, and can change which is lowest.", "r²SCAN+rVV10 can choose the wrong magnetic order, or give one to a crystal that really has none."], "caution": "The crystal's structure or ground state is in some doubt; see the notes after the results.", "structure": {"cell": {"a": 6.497, "b": 8.425, "c": 13.117, "beta": 100.37}, "sites": [["Re", "2a", 0, 0, 0], ["C", "4e", 0.0027, 0.1284, 0.6344], ["C", "4e", 0.325, 0.1601, 0.2323], ["C", "4e", 0.3697, 0.1721, 0.5448], ["P", "4e", 0.1838, 0.2211, 0.1067], ["H", "4e", 0.095, 0.5922, 0.9384], ["H", "4e", 0.096, 0.6777, 0.8145], ["H", "4e", 0.089, 0.0267, 0.672], ["H", "4e", 0.2139, 0.1056, 0.2749], ["H", "4e", 0.2913, 0.1344, 0.4681], ["H", "4e", 0.3984, 0.2619, 0.2757], ["H", "4e", 0.4275, 0.0681, 0.5911], ["H", "4e", 0.4434, 0.073, 0.2217], ["H", "4e", 0.4992, 0.2499, 0.5357], ["Cl", "4e", 0.1855, 0.6951, 0.6072], ["Cl", "4e", 0.2514, 0.5044, 0.393]], "relaxed_in": "r²SCAN+rVV10", "starting_structure": "a measured one from the Crystallography Open Database"}, "values": {"refractive_index_at_long_wavelengths": 1.81, "electronic_permittivity": 3.27, "refractive_index_at_589_nm": 1.86, "refractive_index_at_589_nm_by_polarisation": {"at 48° from a": 1.85, "along b": 1.86, "at 37° from c": 1.89}, "birefringence_at_long_wavelengths": 0.032, "birefringence_at_589_nm": 0.046, "abbe_number": 16, "onset_of_direct_absorption_at_1_per_μm_eV": 3.11, "onset_above_band_gap_eV": 0.53, "onset_of_direct_absorption_at_10_per_μm_eV": 3.16, "direct_absorption_at_589_nm_per_μm": 0, "efficiency_of_an_ideal_solar_cell_0.5_μm_thick_by_direct_absorption_percent": 1.8}, "ground_state": {"method": "r²SCAN+rVV10", "program": "dft", "energy_above_hull_meV_per_atom": 3, "magnetic_order": "ferromagnetic", "kind_of_order_is_decided_in_this_method": false}, "notes_on_the_results": {"notes": ["Every transition is moved up by 0.84 eV, which makes the least direct gap 3.11 eV, as in HSE06. The band gap in HSE06 is 2.58 eV, and without a phonon or the flip of a spin nothing is absorbed between the two.", "The transition across r²SCAN+rVV10's least direct gap, at Γ, is weak: its Kane energy 2|p|²/m is 0.19 eV, as a mean over polarisations. The first transition at that point whose mean Kane energy is 1 eV or more lies 1.43 eV higher. But absorption is strong just above that gap, so the transition across the least direct gap doesn't describe the edge.", "The polarisations' onsets lie close together: their spread, from where one reaches 1 per μm to where all do, is 0.03 eV.", "Up to 10 eV, the mean ε₂, smoothed by 0.1 eV, has 7 peaks, of which the lowest in energy and the most prominent are 1.4 at 3.2 eV, 2.1 at 4.4 eV, 2.2 at 5.0 eV and 2.6 at 5.9 eV.", "Sunlight (AM1.5G) offers 5.3 mA/cm² above the band gap of 2.58 eV, of which a film 500 nm thick on a mirror, with no reflection at its front, absorbs 0.9 by direct transitions. With only the radiative loss of a perfect absorber with that gap, a film's efficiency would be 1.8%.", "The remaining notes are on the crystal's structure and ground state.", "The magnetic order is undecided, since the lowest states are too close to rank with confidence.", "The gap depends on the order: in r²SCAN+rVV10 and on the same k-points, another state, with opposed spins and no net moment, has a gap that is 0.06 eV wider."]}, "run_times": {"this_property": ["HSE06 single point with band energies (62 atoms, 18 k-points, bands at 7 k-points, spin-polarised): 68 s on 32 vCPUs (Intel Xeon).", "r²SCAN+rVV10 single point with independent-particle optics (62 atoms, 72 k-points, 36-point k-mesh for the optics, 270 bands, k·p interpolation between the k-points, spin-polarised): 57 s on 16 vCPUs (AMD EPYC).", "r²SCAN+rVV10 single point with independent-particle optics (62 atoms, 72 k-points, 1 k-point for the optics, 93 empty bands, spin-polarised): 3.8 min on 16 vCPUs (Intel Xeon).", "Together these used 1.9 vCPU-hours."]}}